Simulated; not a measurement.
{"reaction": "[Zn(NH₃)₅]²⁺ + NH₃ ⇌ [Zn(NH₃)₆]²⁺", "what": "Binding of NH₃, to give Zn(II) with 6 × ammonia, at a net charge of +2", "ligand": {"name": "ammonia", "as_a_neutral_molecule": "NH₃", "SMILES_without_its_movable_protons,_and_with_its_donors_numbered": "[NH3:1]"}, "about": "An equilibrium in water at 25 °C and infinite dilution, of the sort that decides what wet etches, cleans and polishes dissolve and keep in solution. A complex here has one central atom, and is given in its lowest form found, with whatever number of bound waters that has. Ions and ligands are crossed to fill series, so many of these species would really precipitate, polymerise or react further, or form too slowly to be seen, and none of that is considered.", "series": ["Binding of NH₃, to give M(II) with 6 × ammonia, at a net charge of +2", "Binding of L, with a charge of 0, to give Zn(II) with 6 × L, at a net charge of +2", "Binding of NH₃, to give Zn(II) with n × ammonia, at a net charge of +2"], "method": {"solvent": "There are two models of the water, both inside a continuum. The fuller one gives each solute 12 explicit outer waters, beyond any that are bound to its centre. The other has no outer waters. The continuum has no hydrogen bonds, and hydrates small or highly charged ions too weakly, so without outer waters a reaction that neutralises charge is often too favourable by many powers of ten.", "structures": "The learned potential OrbMol-v2, with a cheap continuum and corrections from DFT, searched the number of bound waters, the donors, the protons' places, the shape and the conformation. The lowest forms were then relaxed in B3LYP-D4 by PySCF, in C-PCM water with SMD's radii, with def2-SVP on H to F, def2-TZVP on heavier atoms (less the main groups' f functions), and diffuse functions on N, chalcogens and halogens. They were ranked by their free energy in ωB97M-V, the main method, less 8 kJ/mol for each bound water, which is our estimate of its gain from outer waters. The lowest was given outer waters, as were any close second and any likely form with one or two more bound waters, which may last only among outer ones. The lowest of those was then taken, by that method and the potential's vibrations, or by DFT's own where those were in doubt. It's used in every method. The model with no outer waters uses the form from which that cluster was begun, which needn't be its own lowest. Except under its clusters, a species is described below as it is with no outer waters.", "outer_waters": "The learned potential searched about 250 arrangements of the outer waters on that form, and B3LYP-D4 relaxed the whole of the likeliest cluster in which the solute keeps its protons and ligands. Its vibrations are from one-sided differences of DFT's forces, less the potential's estimate of their anharmonic error. A solute X has the chemical potential of X(H₂O)₁₂, less that of (H₂O)₁₂ at a twelfth of the liquid's concentration. One minimum so stands for the liquid's many arrangements. Bound waters may come off as it relaxes, which leaves more than 12 outer ones, and those further ones are subtracted at water's own chemical potential. The solute's conformation isn't searched again among the waters, so it may keep an inner hydrogen bond that they would really open. A free ligand, or an ion with only water's ligands, usually has the mean of two or three independent searches. Any CCSD(T) value with outer waters is ωB97M-V's, plus what CCSD(T) changes in the reaction without them, in which each proton is for this counted as H₃O⁺ less H₂O. There is none if a species has another form among the waters.", "free_energies": "All methods share the terms for nuclear motion: a rigid rotor with B3LYP-D4's unscaled harmonic vibrations, from differences of its forces, with Grimme's free-rotor entropy for modes under about 100 cm⁻¹. Small imaginary wavenumbers, which waters' nearly free turns often give, count as real. The terms include the spin's multiplicity and the symmetry number, which for a complex and its clusters is that of its donors on the nearest ideal polyhedron, halved if it's chiral and its ligand isn't. A linear complex has the whole molecule's, if that is larger. Other forms, conformers and orbital degeneracy aren't counted. Solutes are at 1 mol/L, and water is the pure liquid.", "energies": "Final energies are single points by PySCF, in the def2-TZVPD basis with density fitting, in SMD's continuum of water at 25 °C, with SMD18's radii for Br and I and at least 2 Å for each metal. Elements past Kr have def2's scalar-relativistic core potentials, and there is no other relativity, no spin–orbit coupling and no counterpoise correction. The second continuum is C-PCM, with 1.2 times the van der Waals radii (1.32 Å for H, and at least 2.4 Å for metals) and no surface tensions. The values in a vacuum are on the same structures. There most ions with two or more negative charges don't bind their last electrons, which only the basis holds in. CCSD(T) is a composite estimate of its basis limit in a vacuum, with ωB97M-V's solvation energy added: Hartree–Fock in quadruple zeta, MP2's correlation extrapolated from triple and quadruple zeta (both by PySCF), and Psi4's DLPNO-CCSD(T) less its local MP2 in triple zeta, with its normal cut-offs, but for a tight one on pairs and looser ones on triples. The bases are jun-cc-pV(n+d)Z for H, B to F and Al to Cl, cc-pwCVnZ for the d block, and aug-cc-pwCVnZ less its highest diffuse shell for the heavier p block, with core potentials from Cu on. The d block's outer cores and the heavier p block's d shells are correlated, and other cores are frozen. On 14 small reactions of ours, the local approximation was 0.014 eV (0.6% of their mean size) from canonical CCSD(T) on average, and at most 0.04 eV (3%), and bound every complex a little too weakly.", "water": "With outer waters, a water molecule's chemical potential is the step from (H₂O)₁₂ to (H₂O)₁₃, by the means of about 16 searches of each. Without them, it's that of one molecule in the continuum, at 55.34 mol/L.", "properties": "Charges, spins and Wiberg's bond orders are of ωB97M-V's orbitals in SMD, in intrinsic atomic orbitals that are built on the free atoms' Hartree–Fock orbitals. The frontier levels are that calculation's too, where the lowest empty one is often a diffuse state, and the dipole is about the centre of mass.", "tests": "Of 464 species that were searched again with twice the starts, 13 came out over 14 kJ/mol lower with outer waters, which is 2.5 powers of ten in a constant, and 13 as much higher. The largest fall was 25 kJ/mol. Of 925 searches of outer waters on ions that had several, 1 ended over 25 kJ/mol above their middle one, or the lower of two. Such a stray is left out, but wouldn't be noticed in a complex with a ligand, which nearly always has only one. In 189 reactions with no outer waters, ωB97M-V/def2-QZVPPD was 2.9 kJ/mol from the main method on average (4.2% of their free energies' mean size). In 189 reactions with no outer waters, ωB97M-V by Psi4 was 0.9 kJ/mol from the main method on average (1.3% of their free energies' mean size).", "runs": "The runs below include those on rival forms, whose warnings needn't apply to the forms that are used."}, "results": [{"model": "with 12 outer waters", "equation": "[Zn(NH₃)₅]²⁺ + NH₃ ⇌ [Zn(NH₃)₆]²⁺", "known_error": "Against 553 binding constants that were measured, or follow from measured constants, ωB97M-V's values with 12 outer waters were 2.5 powers of ten off on average (50% of their mean size), with a mean error of +1.8. The other methods' average misses were: PBE0-D3(BJ) 3.3, r²SCAN-D4 2.9, CCSD(T) 2.5 (on 131). Between like-charged cases that differ only in the ion or the ligand, the 2741 changes were off by 67% of their measured mean size, and 92% of the 1754 of a power of ten or more had the right sign. Within one oxidation state, the 2708 changes were off by 67% of their measured mean size, and 92% of the 1736 of a power of ten or more had the right sign. The check of ωB97M-V, whose marks were 2 powers of ten, 50% and 85%, was missed. For the 270 with a ligand that we class, like this one, as binding by one donor, the mean error was +0.3, with a standard deviation of 1.9. For the 78 with this case's charges, the mean error was +2.4, with a standard deviation of 1.8. For the 45 with this ion, the mean error was +2.7, with a standard deviation of 2.1. For the 23 with this ligand, the mean error was +1.3, with a standard deviation of 1.1.", "scatter": "Independent searches of one solute's outer waters scatter by about 6 kJ/mol, which here is a standard deviation of about 1.5 in the value.", "log₁₀ K of binding": {"ωB97M-V": 0.2, "PBE0-D3(BJ)": -2.6, "r²SCAN-D4": -2.0, "CCSD(T)": -0.9}, "agreement": "The 4 methods differ in sign, and span 2.8. They share the structures and the model of the water, whose errors aren't in that spread."}, {"model": "with no outer waters", "equation": "[Zn(NH₃)₅]²⁺ + NH₃ ⇌ [Zn(NH₃)₆]²⁺", "known_error": "Against 553 binding constants that were measured, or follow from measured constants, ωB97M-V's values with no outer waters were 9.3 powers of ten off on average (185% of their mean size), with a mean error of +9.3. The other methods' average misses were: PBE0-D3(BJ) 10.0, r²SCAN-D4 10.1, LC-ωPBE-D3(BJ) 10.4, CCSD(T) 9.1 (on 188). Between like-charged cases that differ only in the ion or the ligand, the 2741 changes were off by 121% of their measured mean size, and 93% of the 1754 of a power of ten or more had the right sign. Within one oxidation state, the 2708 changes were off by 120% of their measured mean size, and 93% of the 1736 of a power of ten or more had the right sign. The check of ωB97M-V, whose marks were 2 powers of ten, 50% and 85%, was missed. For the 270 with a ligand that we class, like this one, as binding by one donor, the mean error was +6.9, with a standard deviation of 5.1. For the 78 with this case's charges, the mean error was +4.3, with a standard deviation of 3.5. For the 45 with this ion, the mean error was +8.0, with a standard deviation of 5.3. For the 23 with this ligand, the mean error was +3.0, with a standard deviation of 1.5.", "log₁₀ K of binding": {"ωB97M-V": -1.2, "PBE0-D3(BJ)": -1.4, "r²SCAN-D4": -1.1, "LC-ωPBE-D3(BJ)": -1.9, "CCSD(T)": -2.2}, "agreement": "The 5 methods agree in sign, and span 1.1, or 92% of ωB97M-V's value. They share the structures and the model of the water, whose errors aren't in that spread.", "in_another_continuum": {"ωB97M-V in C-PCM": -1.2}}], "free_energy's_parts_kJ_per_mol": {"ωB97M-V energy in a vacuum": -76.8, "ωB97M-V SMD solvation": 44.2, "B3LYP-D4 nuclear motion, with spin and symmetry": 39.5, "total with no outer waters": 6.9, "ωB97M-V change to the model with outer waters": -8.0, "total with 12 outer waters": -1.1}, "species": [{"species": "[Zn(NH₃)₅]²⁺", "spin": "singlet", "coordination_number": 5, "shape": "trigonal bipyramidal", "bonds_to_the_centre": [{"donor": "NH₃", "B3LYP-D4_lengths_Å": [2.102, 2.103, 2.103, 2.208, 2.232], "ωB97M-V_bond_orders": [0.16, 0.16, 0.16, 0.13, 0.12]}], "ωB97M-V_charges_e": {"Zn": 1.52, "NH₃, on average": 0.1}, "most_positive_proton": {"on": "N", "ωB97M-V_charge_e": 0.337, "B3LYP-D4_bond_length_Å": 1.024}, "ωB97M-V_levels_eV": {"highest filled": -10.129, "lowest empty": 0.687}, "ωB97M-V_dipole_D": 0.2, "ωB97M-V_SMD_solvation_energy_kJ_per_mol": -801.1, "CCSD_T1_diagnostic": 0.009, "B3LYP-D4_zero_point_energy_kJ_per_mol": 496.4, "B3LYP-D4_symmetric_stretch_of_the_bonds_to_the_centre_cm⁻¹": 368, "symmetry_number": 6, "searched": {"relaxations by the learned potential": 440, "constitutions ranked by DFT": 4, "forms that DFT began to relax": 7}, "other_forms": [{"form": "[Zn(NH₃)₅(H₂O)]²⁺", "spin": "singlet", "shape": "octahedral", "donors": {"NH₃": 5, "H₂O": 1}, "free_energy_above_it_with_no_outer_waters_kJ_per_mol": {"ωB97M-V": 8.4, "PBE0-D3(BJ)": 11.9, "r²SCAN-D4": 7.8, "LC-ωPBE-D3(BJ)": 14.8}}], "forms_compared_with_outer_waters": {"about": "Each is from its own search, and as DFT left it. Their free energies are by ωB97M-V and the learned potential's vibrations, and are unsure by about 10 kJ/mol. ", "forms": [{"form": "[Zn(NH₃)₅]²⁺", "spin": "singlet", "shape": "trigonal bipyramidal", "donors": {"NH₃": 5}, "free_energy_kJ_per_mol": 0}, {"form": "[Zn(NH₃)₅(H₂O)]²⁺", "spin": "singlet", "shape": "octahedral", "donors": {"NH₃": 5, "H₂O": 1}, "free_energy_kJ_per_mol": 8}]}, "its_clusters_with_outer_waters": [{"hydrogen_bonds_given_to_the_outer_waters": 4, "hydrogen_bonds_taken_from_them": 0, "ωB97M-V_charge_on_them_e": 0.14, "B3LYP-D4_bonds_to_the_centre_Å": {"NH₃": [2.086, 2.092, 2.093, 2.198, 2.258]}, "ωB97M-V_chemical_potential_less_that_with_no_outer_waters_kJ_per_mol": 14.3}]}, {"species": "NH₃", "spin": "singlet", "most_positive_proton": {"on": "N", "ωB97M-V_charge_e": 0.304, "B3LYP-D4_bond_length_Å": 1.023}, "ωB97M-V_most_negative_donor's_charge_e": -0.91, "ωB97M-V_levels_eV": {"highest filled": -10.225, "lowest empty": 1.528}, "ωB97M-V_dipole_D": 2.06, "ωB97M-V_SMD_solvation_energy_kJ_per_mol": -13.8, "CCSD_T1_diagnostic": 0.0081, "B3LYP-D4_zero_point_energy_kJ_per_mol": 88.7, "symmetry_number": 3, "searched": {"relaxations by the learned potential": 88, "constitutions ranked by DFT": 1, "forms that DFT began to relax": 1}, "its_clusters_with_outer_waters": [{"hydrogen_bonds_given_to_the_outer_waters": 0, "hydrogen_bonds_taken_from_them": 1, "ωB97M-V_charge_on_them_e": -0.11, "ωB97M-V_chemical_potential_less_that_with_no_outer_waters_kJ_per_mol": 13.4}, {"hydrogen_bonds_given_to_the_outer_waters": 0, "hydrogen_bonds_taken_from_them": 1, "ωB97M-V_charge_on_them_e": -0.12, "ωB97M-V_chemical_potential_less_that_with_no_outer_waters_kJ_per_mol": 7.4}, {"hydrogen_bonds_given_to_the_outer_waters": 1, "hydrogen_bonds_taken_from_them": 1, "ωB97M-V_charge_on_them_e": -0.1, "ωB97M-V_chemical_potential_less_that_with_no_outer_waters_kJ_per_mol": 12.0}]}, {"species": "[Zn(NH₃)₆]²⁺", "spin": "singlet", "coordination_number": 6, "shape": "octahedral", "bonds_to_the_centre": [{"donor": "NH₃", "B3LYP-D4_lengths_Å": [2.216, 2.216, 2.219, 2.219, 2.22, 2.22], "ωB97M-V_bond_orders": [0.12, 0.12, 0.12, 0.12, 0.12, 0.12]}], "ωB97M-V_charges_e": {"Zn": 1.52, "NH₃, on average": 0.08}, "most_positive_proton": {"on": "N", "ωB97M-V_charge_e": 0.324, "B3LYP-D4_bond_length_Å": 1.023}, "ωB97M-V_levels_eV": {"highest filled": -9.992, "lowest empty": 0.691}, "ωB97M-V_dipole_D": 0.03, "ωB97M-V_SMD_solvation_energy_kJ_per_mol": -770.7, "CCSD_T1_diagnostic": 0.0087, "B3LYP-D4_zero_point_energy_kJ_per_mol": 591.3, "B3LYP-D4_symmetric_stretch_of_the_bonds_to_the_centre_cm⁻¹": 342, "symmetry_number": 24, "searched": {"relaxations by the learned potential": 528, "constitutions ranked by DFT": 2, "forms that DFT began to relax": 3}, "B3LYP-D4_harmonic_wavenumbers_cm⁻¹": "25 32 51 59 63 71 108 112 115 136 138 138 158 160 165 206 207 287 288 288 342 435 437 438 478 482 484 523 525 526 551 553 554 1163 1164 1165 1166 1166 1171 1589 1590 1591 1592 1592 1592 1593 1593 1594 1595 1597 1597 3456 3456 3456 3456 3457 3459 3572 3572 3573 3573 3573 3573 3573 3574 3574 3574 3574 3575", "B3LYP-D4_atoms_Å": "Zn 0.000 0.000 0.000; N 0.795 -1.585 1.329; H 0.300 -1.613 2.223; H 1.785 -1.454 1.549; H 0.709 -2.519 0.920; N -2.047 -0.547 0.662; H -2.281 -0.162 1.580; H -2.167 -1.560 0.735; H -2.768 -0.216 0.016; N -0.194 -1.408 -1.704; H 0.171 -1.007 -2.571; H -1.167 -1.663 -1.891; H 0.312 -2.284 -1.555; N -0.852 1.629 -1.245; H -1.568 2.154 -0.737; H -1.298 1.285 -2.099; H -0.148 2.310 -1.539; N 2.054 0.453 -0.697; H 2.592 -0.399 -0.870; H 2.592 1.002 -0.022; H 2.060 0.982 -1.572; N 0.218 1.476 1.642; H 0.612 2.358 1.308; H -0.677 1.707 2.079; H 0.831 1.150 2.392", "its_clusters_with_outer_waters": [{"hydrogen_bonds_given_to_the_outer_waters": 5, "hydrogen_bonds_taken_from_them": 0, "ωB97M-V_charge_on_them_e": 0.15, "B3LYP-D4_bonds_to_the_centre_Å": {"NH₃": [2.204, 2.21, 2.216, 2.22, 2.222, 2.235]}, "ωB97M-V_chemical_potential_less_that_with_no_outer_waters_kJ_per_mol": 17.2}], "the_first_cluster's_B3LYP-D4_atoms_Å": "Zn 0.000 0.000 0.000; N 1.056 -1.667 1.008; H 0.631 -1.939 1.896; H 2.025 -1.400 1.204; H 1.093 -2.507 0.428; N -1.676 -0.147 1.472; H -1.371 -0.513 2.376; H -2.433 -0.755 1.152; H -2.097 0.767 1.656; N -0.953 -1.469 -1.347; H -1.367 -1.040 -2.177; H -1.692 -2.010 -0.895; H -0.243 -2.134 -1.673; N -1.054 1.632 -1.041; H -2.046 1.704 -0.810; H -0.982 1.492 -2.053; H -0.624 2.537 -0.835; N 1.710 0.255 -1.393; H 1.573 -0.217 -2.288; H 2.579 -0.106 -1.000; H 1.866 1.241 -1.606; N 1.024 1.454 1.331; H 1.098 2.353 0.847; H 0.547 1.625 2.218; H 1.975 1.159 1.559; O -1.584 1.601 -6.378; H -1.217 2.392 -6.806; H -2.525 1.807 -6.258; O 4.797 1.515 -0.258; H 4.534 1.388 -1.182; H 4.347 2.354 0.023; O 3.988 -0.681 1.119; H 4.681 -0.885 1.764; H 4.290 0.146 0.660; O 3.601 3.829 0.541; H 2.708 3.876 0.106; H 3.413 3.778 1.491; O 1.670 -5.751 -2.973; H 1.243 -6.355 -2.346; H 1.227 -5.928 -3.818; O -0.308 1.026 -3.966; H 0.149 0.160 -4.079; H -0.753 1.212 -4.823; O 1.389 3.043 -3.279; H 0.801 2.289 -3.547; H 2.280 2.779 -3.552; O 3.856 -2.576 -0.880; H 4.577 -2.364 -1.492; H 3.921 -1.896 -0.164; O 1.016 -1.388 -4.287; H 1.223 -2.024 -3.553; H 1.851 -1.273 -4.765; O 1.493 -3.073 -2.217; H 1.555 -4.020 -2.473; H 2.328 -2.870 -1.732; O 0.240 6.515 -0.728; H -0.574 6.625 -1.246; H 0.003 6.825 0.160; O 1.178 3.888 -0.670; H 0.829 4.806 -0.716; H 1.268 3.586 -1.607"}], "run_times": ["a search by a learned potential (OrbMol-v2, with a cheap continuum), with single points by B3LYP-D4 in C-PCM water in PySCF, 2 runs (21 to 25 atoms): 127 to 168 s each on 16 vCPUs (AMD EPYC, Intel Xeon).", "relaxation of the likeliest forms by B3LYP-D4 in C-PCM water, in PySCF, 3 runs (21 to 25 atoms): 135 to 314 s each on 8 vCPUs (AMD EPYC, Intel Xeon).", "a search by a learned potential (OrbMol-v2, with a cheap continuum), with single points and forces by B3LYP-D4 in C-PCM water in PySCF, 2 runs (24 to 25 atoms): 157 to 191 s each on 16 vCPUs (AMD EPYC).", "a search by a learned potential (OrbMol-v2, with a cheap continuum), with single points by B3LYP-D4 in C-PCM water in PySCF, 2 runs (3 to 4 atoms): 18 to 19 s each on 8 vCPUs (AMD EPYC, Intel Xeon).", "relaxation of the likeliest forms by B3LYP-D4 in C-PCM water, in PySCF, 2 runs (3 to 4 atoms): 17 to 23 s each on 4 vCPUs (AMD EPYC).", "vibrations by B3LYP-D4 in C-PCM water, in PySCF, 2 runs (3 to 4 atoms): 5 to 7 s each on 4 vCPUs (AMD EPYC).", "def2-TZVPD single points in PySCF, in four functionals in SMD water, and in ωB97M-V also in C-PCM and a vacuum, 7 runs (3 to 25 atoms): 11 to 539 s each on 4 vCPUs (AMD EPYC, Intel Xeon).", "vibrations by B3LYP-D4 in C-PCM water, in PySCF, 3 runs (21 to 25 atoms): 290 to 418 s each on 16 vCPUs (AMD EPYC).", "a search of outer waters by a learned potential (OrbMol-v2, with a cheap continuum), 6 runs (40 to 61 atoms): 514 to 1,330 s each on 32 vCPUs (AMD EPYC).", "relaxation with outer waters by B3LYP-D4 in C-PCM water, in PySCF, 6 runs (40 to 61 atoms): 252 to 1,217 s each on 16 vCPUs (AMD EPYC, Intel Xeon).", "def2-TZVPD single points in PySCF, in three functionals in SMD water, 3 runs (57 to 61 atoms): 904 to 1,495 s each on 16 vCPUs (AMD EPYC, Intel Xeon).", "vibrations with outer waters by B3LYP-D4 in C-PCM water, in PySCF, 8 runs (40 to 61 atoms): 763 to 2,215 s each on 32 vCPUs (AMD EPYC, Intel Xeon).", "def2-TZVPD single points in PySCF, in three functionals in SMD water, 3 runs (40 atoms): 663 to 699 s each on 8 vCPUs (AMD EPYC)."]}